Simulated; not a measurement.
{"material": "amorphous Zr₀.₆Hf₀.₄O₂ on GaAs", "family": "amorphous insulators on silicon, germanium and other cubic channels", "design": {"channel": "GaAs", "host": "Zr", "guest": "Hf", "share": 0.4, "nitrogen": 0}, "what": "one periodic stack of amorphous Zr₀.₆Hf₀.₄O₂ and GaAs(001), with two interfaces", "formula": "Ga48Hf17Zr25As40O96", "method": "A stack is periodic, with two abrupt interfaces on GaAs(001), and has no native oxide, interlayer, hydrogen or fixed charge. Both of the channel's faces end in Ga. The insulator has just enough extra anions to take the electrons of the faces' cut bonds. The insulator was melted and quenched between the faces by the learned potential PET-MAD, with every mass set to 25 u, under restraints that keep the channel whole, its back bonds free of anions, the anions apart and the film unpolarised. Then r²SCAN relaxed it for up to about eight steps at one k-point, with the channel's inner planes held, and lined up the two sides by the potentials at their atoms. The insulator's edges are medians over 6 cells of the glass alone, which PET-MAD quenched and r²SCAN relaxed. They are from PBE0 with 1/ε∞ of exact exchange, in one snapshot of PET-MAD's zero-point and 300 K vibrations. The channel's edges are HSE06's at r²SCAN's lattice, with the valence edge raised as spin–orbit coupling raises r²SCAN's. The code is our DFT code, but for the channel's lattice and spin–orbit shift and the glass's ε∞, which are VASP's.", "check_against_measurements": {"summary": "This method failed its check, against internal photoemission from one group on 12 channels and photoemission from seven groups on silicon. Between channels, a change in the insulator's conduction edge over the channel's valence edge was 0.68 eV off (root mean square), where 0.5 was allowed and predicting no change gives 0.70. A change of insulator was 0.69 eV off for electrons, against 0.64, and 0.87 for holes, against 0.92. Without silica, both were about twice as far off as predicting no change. Against internal photoemission, the conduction edges of insulators other than silica lay 0.5 eV too low on silicon, on average, and 0.5 eV too high on germanium. Barriers for holes were 0.7 eV too high on average, and Al₂O₃'s and HfO₂'s on silicon 0.9 to 2.3 eV too high. Nine of the alloy channels weren't compared, SiGe among them. The channel's gap, which the barrier for electrons subtracts, is unchecked, as are the density, the permittivity and the bonds.", "properties": {}}, "caveats": ["The potential feels no long-range field, and it sets where the ions near the interface end up, and so the interface's dipole. Melting eight pairs again in r²SCAN moved their mean barriers by up to 0.7 eV, and the standard errors leave that out.", "A stack has a gap if r²SCAN gives it over 0.3 eV at its one k-point. The others are averaged in, and the mean is unsound if they are the majority.", "By our own rule, a cell is partly crystallised if its cations' strongest Bragg peak is over half a perfect crystal's. Glassy ones have 0.15 to 0.4 of it, and some lie between.", "The hybrid's gaps of these glasses can miss those of real films by about 2 eV either way. Silica's is 9.9 eV against a measured 8.9 (Afanas'ev and Stesmans, 2000)."], "this_stack": {"electron_barrier_ev": 1.87, "hole_barrier_ev": 2.532, "r2scan_gap_at_one_k_point_ev": 1.708}, "mean_of_all_stacks": {"electron_barrier_ev": 1.685, "hole_barrier_ev": 2.717, "percent_with_a_gap": 100.0}, "partly_crystallised": false, "strongest_bragg_peak_of_the_cations": 0.332, "mean_atom_of_the_channel_faces": {"bonds_to_insulator_anions": 1.938, "bonds_to_insulator_cations": 0.0, "bonds_along_the_face": 0.0, "share_with_under_four_bonds": 0.062}, "largest_force_left_ev_angstrom": 0.114, "quench_ps": 13.8, "structure_from_learned_potential": {"lattice_angstrom": [[11.336, 0.0, 0.0], [0.0, 11.336, 0.0], [0.0, 0.0, 30.646]], "sites_fractional": [["Ga", 0.9803, 0.0048, 0.4632], ["Ga", 0.301, 0.2909, 0.4677], ["Ga", 0.0453, 0.5331, 0.4684], ["Ga", 0.2564, 0.7569, 0.4651], ["Ga", 0.4708, 0.941, 0.4628], ["Ga", 0.7473, 0.27, 0.4647], ["Ga", 0.5012, 0.4922, 0.4478], ["Ga", 0.7068, 0.6815, 0.4682], ["As", 0.1367, 0.377, 0.4224], ["As", 0.3814, 0.1204, 0.4228], ["As", 0.1205, 0.8813, 0.421], ["As", 0.3686, 0.6301, 0.4138], ["As", 0.6345, 0.3709, 0.4076], ["As", 0.8577, 0.1258, 0.4178], ["As", 0.62, 0.8452, 0.4174], ["As", 0.8795, 0.6197, 0.4232], ["Ga", 0.999, 0.2498, 0.3731], ["Ga", 0.2501, 0.0056, 0.373], ["Ga", 0.9969, 0.7522, 0.3729], ["Ga", 0.2466, 0.4983, 0.3699], ["Ga", 0.4982, 0.2412, 0.37], ["Ga", 0.7417, 0.9905, 0.3713], ["Ga", 0.4959, 0.7457, 0.3672], ["Ga", 0.7599, 0.5043, 0.369], ["As", 0.125, 0.125, 0.3237], ["As", 0.375, 0.375, 0.3237], ["As", 0.125, 0.625, 0.3237], ["As", 0.375, 0.875, 0.3237], ["As", 0.625, 0.125, 0.3237], ["As", 0.875, 0.375, 0.3237], ["As", 0.625, 0.625, 0.3237], ["As", 0.875, 0.875, 0.3237], ["Ga", 0.0, 0.0, 0.2774], ["Ga", 0.25, 0.25, 0.2774], ["Ga", 0.0, 0.5, 0.2774], ["Ga", 0.25, 0.75, 0.2774], ["Ga", 0.5, 0.0, 0.2774], ["Ga", 0.75, 0.25, 0.2774], ["Ga", 0.5, 0.5, 0.2774], ["Ga", 0.75, 0.75, 0.2774], ["As", 0.125, 0.375, 0.2312], ["As", 0.375, 0.125, 0.2312], ["As", 0.125, 0.875, 0.2312], ["As", 0.375, 0.625, 0.2312], ["As", 0.625, 0.375, 0.2312], ["As", 0.875, 0.125, 0.2312], ["As", 0.625, 0.875, 0.2312], ["As", 0.875, 0.625, 0.2312], ["Ga", 0.0, 0.25, 0.185], ["Ga", 0.25, 0.0, 0.185], ["Ga", 0.0, 0.75, 0.185], ["Ga", 0.25, 0.5, 0.185], ["Ga", 0.5, 0.25, 0.185], ["Ga", 0.75, 0.0, 0.185], ["Ga", 0.5, 0.75, 0.185], ["Ga", 0.75, 0.5, 0.185], ["As", 0.125, 0.125, 0.1387], ["As", 0.375, 0.375, 0.1387], ["As", 0.125, 0.625, 0.1387], ["As", 0.375, 0.875, 0.1387], ["As", 0.625, 0.125, 0.1387], ["As", 0.875, 0.375, 0.1387], ["As", 0.625, 0.625, 0.1387], ["As", 0.875, 0.875, 0.1387], ["Ga", 0.9999, 0.0032, 0.0926], ["Ga", 0.2525, 0.2492, 0.0923], ["Ga", 0.9962, 0.5034, 0.0912], ["Ga", 0.2454, 0.7572, 0.0924], ["Ga", 0.4989, 0.0024, 0.0903], ["Ga", 0.7499, 0.2534, 0.0908], ["Ga", 0.5022, 0.4999, 0.0914], ["Ga", 0.7468, 0.7531, 0.092], ["As", 0.1254, 0.3751, 0.0484], ["As", 0.3745, 0.1292, 0.0407], ["As", 0.1289, 0.8901, 0.0431], ["As", 0.3766, 0.6363, 0.0493], ["As", 0.6328, 0.3833, 0.041], ["As", 0.8775, 0.1286, 0.0466], ["As", 0.6298, 0.8834, 0.0448], ["As", 0.8685, 0.632, 0.0426], ["Ga", 0.0109, 0.2441, 0.001], ["Ga", 0.2274, 0.0353, 0.9912], ["Ga", 0.9694, 0.7929, 0.0048], ["Ga", 0.2636, 0.4954, 0.009], ["Ga", 0.4851, 0.2777, 0.9982], ["Ga", 0.7616, 0.005, 0.9979], ["Ga", 0.5061, 0.7517, 0.0023], ["Ga", 0.7273, 0.5345, 0.9912], ["O", 0.4845, 0.2861, 0.573], ["Zr", 0.2258, 0.1784, 0.5761], ["O", 0.4593, 0.0983, 0.7809], ["O", 0.8814, 0.0537, 0.7876], ["O", 0.3097, 0.9349, 0.8404], ["O", 0.8742, 0.9024, 0.9712], ["O", 0.0218, 0.5161, 0.8886], ["O", 0.5209, 0.7818, 0.8734], ["Zr", 0.1735, 0.346, 0.8063], ["O", 0.9243, 0.4101, 0.6242], ["O", 0.9472, 0.0245, 0.5192], ["Zr", 0.1807, 0.6236, 0.753], ["O", 0.3038, 0.0609, 0.7169], ["O", 0.4978, 0.2727, 0.9356], ["O", 0.911, 0.0855, 0.6204], ["Zr", 0.4589, 0.4763, 0.727], ["O", 0.5803, 0.6091, 0.7194], ["Zr", 0.5936, 0.2072, 0.7973], ["O", 0.984, 0.6436, 0.6129], ["O", 0.8073, 0.5873, 0.7845], ["O", 0.0267, 0.7417, 0.9514], ["O", 0.7807, 0.2506, 0.6517], ["O", 0.0512, 0.252, 0.5848], ["O", 0.846, 0.7641, 0.7104], ["O", 0.244, 0.7566, 0.89], ["Hf", 0.6872, 0.4487, 0.8191], ["O", 0.5743, 0.3225, 0.8463], ["O", 0.8035, 0.8796, 0.6003], ["O", 0.773, 0.2593, 0.892], ["Zr", 0.9257, 0.3696, 0.5526], ["O", 0.5286, 0.0077, 0.891], ["Hf", 0.9556, 0.5931, 0.8258], ["O", 0.5629, 0.4714, 0.6076], ["O", 0.9899, 0.9595, 0.7225], ["O", 0.8272, 0.9944, 0.8772], ["O", 0.7268, 0.7627, 0.5176], ["O", 0.0728, 0.6018, 0.7019], ["Zr", 0.3853, 0.7828, 0.6926], ["O", 0.2288, 0.5311, 0.9505], ["O", 0.1078, 0.3502, 0.6725], ["O", 0.9952, 0.2283, 0.8892], ["O", 0.2506, 0.4137, 0.7497], ["O", 0.3, 0.9032, 0.6451], ["O", 0.275, 0.6951, 0.8095], ["O", 0.3766, 0.4514, 0.6594], ["O", 0.63, 0.2617, 0.5074], ["O", 0.4296, 0.3827, 0.4838], ["O", 0.8773, 0.3156, 0.4957], ["O", 0.2351, 0.2808, 0.921], ["Zr", 0.8814, 0.7651, 0.6428], ["Hf", 0.3872, 0.8929, 0.9029], ["O", 0.6085, 0.5849, 0.8449], ["O", 0.3818, 0.4009, 0.9871], ["Hf", 0.0649, 0.5102, 0.6491], ["O", 0.012, 0.5105, 0.5295], ["O", 0.3046, 0.2294, 0.6335], ["Hf", 0.4003, 0.5943, 0.8407], ["O", 0.7469, 0.9724, 0.6884], ["O", 0.4583, 0.5557, 0.9047], ["Zr", 0.3428, 0.8914, 0.5805], ["Zr", 0.62, 0.1676, 0.9064], ["O", 0.8432, 0.4584, 0.8486], ["O", 0.4456, 0.5037, 0.7909], ["Hf", 0.1522, 0.8318, 0.8322], ["O", 0.2162, 0.8089, 0.7192], ["Zr", 0.751, 0.6136, 0.7224], ["Hf", 0.148, 0.1394, 0.9024], ["O", 0.5805, 0.9891, 0.5053], ["O", 0.9166, 0.2208, 0.7163], ["O", 0.7112, 0.8742, 0.7942], ["O", 0.0554, 0.7246, 0.7879], ["Zr", 0.128, 0.6399, 0.9157], ["Zr", 0.7325, 0.0799, 0.6389], ["O", 0.1061, 0.1274, 0.6826], ["Zr", 0.1478, 0.9418, 0.6843], ["O", 0.012, 0.2431, 0.8054], ["O", 0.0995, 0.1302, 0.9703], ["Hf", 0.6668, 0.8869, 0.5537], ["O", 0.9312, 0.3548, 0.9703], ["O", 0.4254, 0.2718, 0.7097], ["Zr", 0.926, 0.8695, 0.9055], ["Hf", 0.6207, 0.6496, 0.9056], ["O", 0.1526, 0.6496, 0.4917], ["Hf", 0.4841, 0.0757, 0.7114], ["O", 0.4319, 0.7044, 0.6386], ["O", 0.614, 0.6516, 0.9736], ["O", 0.6726, 0.1005, 0.8394], ["O", 0.6822, 0.0953, 0.9588], ["O", 0.1908, 0.5368, 0.6048], ["O", 0.2376, 0.2489, 0.5195], ["Hf", 0.9933, 0.963, 0.5773], ["Zr", 0.7505, 0.2988, 0.7225], ["O", 0.4269, 0.5398, 0.548], ["Zr", 0.8207, 0.9239, 0.7439], ["O", 0.0299, 0.8735, 0.6405], ["O", 0.0067, 0.7379, 0.866], ["O", 0.6443, 0.1536, 0.7339], ["Hf", 0.9737, 0.2352, 0.6504], ["O", 0.752, 0.4184, 0.5666], ["O", 0.0695, 0.9594, 0.8817], ["O", 0.7594, 0.628, 0.6484], ["O", 0.38, 0.0674, 0.5598], ["O", 0.5148, 0.858, 0.5794], ["O", 0.8166, 0.4588, 0.7013], ["Zr", 0.2859, 0.066, 0.7963], ["Hf", 0.1061, 0.6614, 0.5586], ["Zr", 0.7345, 0.4552, 0.634], ["O", 0.2653, 0.7323, 0.5714], ["O", 0.4274, 0.8248, 0.9592], ["O", 0.3453, 0.6238, 0.7224], ["O", 0.1636, 0.0102, 0.5795], ["O", 0.6142, 0.3763, 0.6785], ["O", 0.6746, 0.0667, 0.5758], ["Hf", 0.3714, 0.5708, 0.6067], ["O", 0.0212, 0.8069, 0.551], ["Hf", 0.8919, 0.39, 0.9102], ["O", 0.5, 0.903, 0.7118], ["Zr", 0.6669, 0.909, 0.8552], ["O", 0.1318, 0.9796, 0.7896], ["Hf", 0.0238, 0.1183, 0.7545], ["Zr", 0.8674, 0.1686, 0.8413], ["Zr", 0.3554, 0.4022, 0.9196], ["O", 0.2862, 0.4571, 0.8557], ["O", 0.2738, 0.0162, 0.9328], ["O", 0.7542, 0.7776, 0.8917], ["Zr", 0.5417, 0.137, 0.5421], ["Zr", 0.2464, 0.2571, 0.6997], ["O", 0.2372, 0.1855, 0.8424], ["O", 0.6192, 0.3887, 0.7605], ["O", 0.7738, 0.2754, 0.7951], ["O", 0.6171, 0.5495, 0.4877], ["Hf", 0.5625, 0.4317, 0.5407], ["O", 0.5515, 0.1313, 0.6511], ["O", 0.0787, 0.4987, 0.7969], ["O", 0.7562, 0.5124, 0.9313], ["O", 0.3556, 0.8596, 0.4949], ["Zr", 0.4789, 0.3089, 0.6406], ["O", 0.1889, 0.2047, 0.7614]]}, "structure_after_r2scan": {"lattice_angstrom": [[11.336, 0.0, 0.0], [0.0, 11.336, 0.0], [0.0, 0.0, 30.646]], "sites_fractional": [["Ga", 0.9814, 0.0038, 0.4622], ["Ga", 0.3018, 0.2852, 0.4679], ["Ga", 0.045, 0.5294, 0.4673], ["Ga", 0.255, 0.755, 0.4649], ["Ga", 0.4715, 0.9375, 0.4613], ["Ga", 0.7434, 0.264, 0.465], ["Ga", 0.4993, 0.4911, 0.449], ["Ga", 0.7076, 0.6763, 0.4687], ["As", 0.1379, 0.374, 0.4224], ["As", 0.3835, 0.1182, 0.4223], ["As", 0.1205, 0.8804, 0.4204], ["As", 0.3679, 0.6275, 0.4143], ["As", 0.6334, 0.3709, 0.4085], ["As", 0.8562, 0.1233, 0.4175], ["As", 0.6219, 0.8415, 0.4174], ["As", 0.8795, 0.6164, 0.423], ["Ga", 0.9989, 0.2494, 0.3734], ["Ga", 0.2501, 0.0049, 0.3727], ["Ga", 0.996, 0.751, 0.3729], ["Ga", 0.2462, 0.4969, 0.3699], ["Ga", 0.4982, 0.2413, 0.3701], ["Ga", 0.7402, 0.9878, 0.3714], ["Ga", 0.4947, 0.744, 0.3674], ["Ga", 0.7587, 0.5034, 0.3691], ["As", 0.125, 0.125, 0.3237], ["As", 0.375, 0.375, 0.3237], ["As", 0.125, 0.625, 0.3237], ["As", 0.375, 0.875, 0.3237], ["As", 0.625, 0.125, 0.3237], ["As", 0.875, 0.375, 0.3237], ["As", 0.625, 0.625, 0.3237], ["As", 0.875, 0.875, 0.3237], ["Ga", 0.0, 0.0, 0.2774], ["Ga", 0.25, 0.25, 0.2774], ["Ga", 0.0, 0.5, 0.2774], ["Ga", 0.25, 0.75, 0.2774], ["Ga", 0.5, 0.0, 0.2774], ["Ga", 0.75, 0.25, 0.2774], ["Ga", 0.5, 0.5, 0.2774], ["Ga", 0.75, 0.75, 0.2774], ["As", 0.125, 0.375, 0.2312], ["As", 0.375, 0.125, 0.2312], ["As", 0.125, 0.875, 0.2312], ["As", 0.375, 0.625, 0.2312], ["As", 0.625, 0.375, 0.2312], ["As", 0.875, 0.125, 0.2312], ["As", 0.625, 0.875, 0.2312], ["As", 0.875, 0.625, 0.2312], ["Ga", 0.0, 0.25, 0.185], ["Ga", 0.25, 0.0, 0.185], ["Ga", 0.0, 0.75, 0.185], ["Ga", 0.25, 0.5, 0.185], ["Ga", 0.5, 0.25, 0.185], ["Ga", 0.75, 0.0, 0.185], ["Ga", 0.5, 0.75, 0.185], ["Ga", 0.75, 0.5, 0.185], ["As", 0.125, 0.125, 0.1387], ["As", 0.375, 0.375, 0.1387], ["As", 0.125, 0.625, 0.1387], ["As", 0.375, 0.875, 0.1387], ["As", 0.625, 0.125, 0.1387], ["As", 0.875, 0.375, 0.1387], ["As", 0.625, 0.625, 0.1387], ["As", 0.875, 0.875, 0.1387], ["Ga", 0.999, 0.003, 0.0923], ["Ga", 0.2533, 0.2485, 0.0925], ["Ga", 0.9972, 0.5023, 0.0917], ["Ga", 0.2455, 0.7562, 0.0925], ["Ga", 0.498, 0.0027, 0.0904], ["Ga", 0.7494, 0.2524, 0.091], ["Ga", 0.5008, 0.5002, 0.0911], ["Ga", 0.747, 0.7524, 0.0923], ["As", 0.1256, 0.3726, 0.0488], ["As", 0.3735, 0.1279, 0.0405], ["As", 0.1272, 0.8861, 0.0434], ["As", 0.373, 0.6348, 0.0476], ["As", 0.63, 0.3802, 0.0421], ["As", 0.8762, 0.1275, 0.046], ["As", 0.6277, 0.8816, 0.0446], ["As", 0.8692, 0.6297, 0.0441], ["Ga", 0.0184, 0.2361, 0.0013], ["Ga", 0.227, 0.0281, 0.9923], ["Ga", 0.9678, 0.7889, 0.0047], ["Ga", 0.2599, 0.4917, 0.0072], ["Ga", 0.4815, 0.2784, 0.9977], ["Ga", 0.7588, 0.0028, 0.9977], ["Ga", 0.5108, 0.744, 0.002], ["Ga", 0.7309, 0.527, 0.9942], ["O", 0.4802, 0.2785, 0.5737], ["Zr", 0.2243, 0.1695, 0.5761], ["O", 0.4524, 0.0913, 0.783], ["O", 0.8712, 0.0528, 0.7858], ["O", 0.2941, 0.9353, 0.8416], ["O", 0.8719, 0.8991, 0.9722], ["O", 0.017, 0.5085, 0.8844], ["O", 0.4891, 0.7655, 0.8619], ["Zr", 0.1692, 0.3475, 0.8068], ["O", 0.9226, 0.4024, 0.625], ["O", 0.9527, 0.0208, 0.5186], ["Zr", 0.155, 0.6465, 0.751], ["O", 0.2982, 0.0573, 0.7195], ["O", 0.4943, 0.2686, 0.9356], ["O", 0.9112, 0.0772, 0.6212], ["Zr", 0.4442, 0.4758, 0.7335], ["O", 0.5653, 0.604, 0.7151], ["Zr", 0.5806, 0.21, 0.7976], ["O", 0.9799, 0.6279, 0.6103], ["O", 0.7894, 0.5812, 0.7834], ["O", 0.0186, 0.7338, 0.9512], ["O", 0.7797, 0.2399, 0.651], ["O", 0.0501, 0.2483, 0.5848], ["O", 0.8364, 0.757, 0.7064], ["O", 0.2383, 0.7426, 0.8884], ["Hf", 0.6739, 0.4538, 0.8207], ["O", 0.5636, 0.3214, 0.8484], ["O", 0.7947, 0.8775, 0.6025], ["O", 0.77, 0.2517, 0.893], ["Zr", 0.9241, 0.3639, 0.5523], ["O", 0.5225, 0.9974, 0.8886], ["Hf", 0.9417, 0.5825, 0.8245], ["O", 0.5563, 0.4615, 0.609], ["O", 0.9873, 0.9571, 0.7215], ["O", 0.8269, 0.9885, 0.8723], ["O", 0.7304, 0.7601, 0.5174], ["O", 0.061, 0.6007, 0.698], ["Zr", 0.3757, 0.775, 0.6938], ["O", 0.219, 0.5233, 0.949], ["O", 0.1078, 0.3461, 0.6742], ["O", 0.9934, 0.2062, 0.8873], ["O", 0.2772, 0.3955, 0.7562], ["O", 0.2979, 0.9018, 0.6477], ["O", 0.2495, 0.7037, 0.8071], ["O", 0.3766, 0.441, 0.664], ["O", 0.6244, 0.2552, 0.5072], ["O", 0.4271, 0.3807, 0.4847], ["O", 0.8735, 0.3064, 0.4967], ["O", 0.2354, 0.2709, 0.9199], ["Zr", 0.8768, 0.7501, 0.6394], ["Hf", 0.3824, 0.8882, 0.8991], ["O", 0.6495, 0.5788, 0.8616], ["O", 0.3805, 0.4018, 0.9849], ["Hf", 0.0668, 0.5023, 0.6473], ["O", 0.0117, 0.5026, 0.5279], ["O", 0.3006, 0.2228, 0.6334], ["Hf", 0.3742, 0.6137, 0.8422], ["O", 0.7385, 0.9743, 0.6917], ["O", 0.4417, 0.5563, 0.902], ["Zr", 0.3456, 0.8813, 0.5839], ["Zr", 0.6158, 0.1648, 0.9058], ["O", 0.8399, 0.4424, 0.8455], ["O", 0.4677, 0.5406, 0.7971], ["Hf", 0.1321, 0.8359, 0.8332], ["O", 0.2043, 0.8092, 0.7188], ["Zr", 0.737, 0.6099, 0.7203], ["Hf", 0.1443, 0.1301, 0.902], ["O", 0.5781, 0.9839, 0.505], ["O", 0.9121, 0.2208, 0.7158], ["O", 0.7117, 0.8637, 0.7926], ["O", 0.0283, 0.7344, 0.7866], ["Zr", 0.1171, 0.6315, 0.9145], ["Zr", 0.7316, 0.0687, 0.6384], ["O", 0.1029, 0.1229, 0.6816], ["Zr", 0.1387, 0.9407, 0.6805], ["O", 0.0016, 0.2434, 0.8046], ["O", 0.1028, 0.1204, 0.9705], ["Hf", 0.6645, 0.8825, 0.5528], ["O", 0.9555, 0.3418, 0.9655], ["O", 0.4236, 0.2528, 0.7085], ["Zr", 0.9114, 0.862, 0.9062], ["Hf", 0.5873, 0.6694, 0.9094], ["O", 0.1471, 0.6488, 0.4902], ["Hf", 0.4821, 0.0674, 0.7129], ["O", 0.4089, 0.7046, 0.6357], ["O", 0.6169, 0.637, 0.9759], ["O", 0.6656, 0.1014, 0.8395], ["O", 0.6766, 0.0873, 0.9576], ["O", 0.1957, 0.5375, 0.6045], ["O", 0.2383, 0.2358, 0.5187], ["Hf", 0.9887, 0.9562, 0.5772], ["Zr", 0.743, 0.292, 0.7238], ["O", 0.4248, 0.5354, 0.5496], ["Zr", 0.8216, 0.914, 0.7433], ["O", 0.0234, 0.8607, 0.6401], ["O", 0.9893, 0.7306, 0.866], ["O", 0.6348, 0.1498, 0.7358], ["Hf", 0.9707, 0.2298, 0.6502], ["O", 0.7484, 0.4104, 0.5671], ["O", 0.0631, 0.9471, 0.8843], ["O", 0.7527, 0.6161, 0.6465], ["O", 0.3768, 0.0564, 0.562], ["O", 0.5174, 0.8448, 0.5792], ["O", 0.8051, 0.4537, 0.7026], ["Zr", 0.2759, 0.0647, 0.7948], ["Hf", 0.1007, 0.6585, 0.5571], ["Zr", 0.7313, 0.4417, 0.6343], ["O", 0.2477, 0.748, 0.5658], ["O", 0.4637, 0.7935, 0.9472], ["O", 0.3274, 0.6205, 0.7253], ["O", 0.1563, 0.0048, 0.5839], ["O", 0.6152, 0.3593, 0.6779], ["O", 0.6708, 0.0627, 0.5752], ["Hf", 0.378, 0.5531, 0.6101], ["O", 0.0006, 0.7963, 0.5526], ["Hf", 0.888, 0.3859, 0.9103], ["O", 0.4893, 0.8926, 0.7141], ["Zr", 0.6648, 0.9133, 0.8517], ["O", 0.1183, 0.9802, 0.7914], ["Hf", 0.0149, 0.1175, 0.7541], ["Zr", 0.8612, 0.1681, 0.8398], ["Zr", 0.3508, 0.3969, 0.9171], ["O", 0.2728, 0.456, 0.8535], ["O", 0.2766, 0.9984, 0.9351], ["O", 0.7286, 0.7942, 0.8965], ["Zr", 0.5362, 0.1303, 0.5418], ["Zr", 0.2457, 0.2467, 0.6999], ["O", 0.2289, 0.1843, 0.8412], ["O", 0.5959, 0.3819, 0.7617], ["O", 0.7601, 0.2765, 0.794], ["O", 0.6158, 0.5461, 0.4891], ["Hf", 0.5586, 0.4249, 0.5409], ["O", 0.5491, 0.1187, 0.6518], ["O", 0.0717, 0.502, 0.7924], ["O", 0.7765, 0.4928, 0.9392], ["O", 0.3574, 0.8566, 0.4921], ["Zr", 0.4777, 0.2956, 0.6424], ["O", 0.1771, 0.2029, 0.761]]}, "definitions": "The barrier for holes is the channel's valence edge less the insulator's, and that for electrons is the insulator's conduction edge less the channel's. By our own rule, the glass's valence edge passes over one filled level for every 20 anions, which in oxides usually puts it 0.2 to 0.7 eV under the highest, and with nitrogen can put it further. Its conduction edge passes over up to as many empty levels that are spread over fewer than ten atoms.", "run_times": ["r²SCAN and HSE06 on the channel's crystal in our DFT code (8 atoms): 46 s on 16 vCPUs (Intel Xeon).", "melt, quench and vibrations of the glass with PET-MAD, 6 runs (99 atoms): 1,718 to 1,877 s each on 4 vCPUs (AMD EPYC).", "r²SCAN relaxation of the glass in our DFT code, 6 runs (99 atoms): 141 to 843 s each on 16 vCPUs (AMD EPYC, Intel Xeon).", "levels of the glass in our DFT code, once with HSE06 and twice with dielectric-dependent PBE0, 6 runs (99 atoms): 269 to 452 s each on 16 vCPUs (AMD EPYC).", "melt and quench of the insulator on the channel with PET-MAD, 10 runs (226 atoms): 507 to 1,978 s each on 16 vCPUs (AMD EPYC, Intel Xeon).", "r²SCAN relaxation of the stack in our DFT code, 10 runs (226 atoms): 268 to 491 s each on 16 vCPUs (AMD EPYC, Intel Xeon)."]}